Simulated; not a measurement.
{"formula": "Ca4RhAu", "space_group": "P4/mmm", "property": "relaxed structure and formation energy", "method": {"name": "r²SCAN", "program": "dft", "known_error": "On alloys and other crystals with few anions or none in our tests, it missed measured formation enthalpies by 0.05 eV per atom and volumes by 1.5% on average. Its competing phases and elements may have used any of our builds. Put on one zero, their energies agreed within 0.13 meV per atom in nine of ten, but about one magnetic run in fifty ended in another state."}, "notes": ["A learned potential took the relaxation's first steps, and DFT finished it. No distortion of lower symmetry was looked for, except any that an order of spins or orbitals brings, so the crystal may be unstable against one.", "The values with spin–orbit coupling rest on a further run, with no atom moved. All the others leave it out.", "The hull is built from a list of measured and predicted phases of these elements, in the same method. Most of those were relaxed by a learned potential and then loosely by DFT, which in a few left the potential's cell as it was.", "In our tests the cohesive energies of 22 transition metals missed by 0.4 eV per atom on average, and a compound carries its elements' errors in proportion.", "The states at the Fermi level are averaged over about 0.1 eV.", "The formation energy is relative to fcc Ca, fcc Rh and fcc Au."], "structure": {"cell": {"a": 4.943, "c": 7.069}, "sites": [["Ca", "4i", 0, 0.5, 0.2369], ["Rh", "1a", 0, 0, 0], ["Au", "1d", 0.5, 0.5, 0.5]], "relaxed_in": "r²SCAN", "before_relaxation": {"source": "a calculated one from the Alexandria database", "space_group": "P4/mmm", "cell": {"a": 4.974, "c": 7.133}, "sites": [["Ca", "4i", 0, 0.5, 0.2364], ["Rh", "1a", 0, 0, 0], ["Au", "1d", 0.5, 0.5, 0.5]]}}, "values": {"formation_energy_eV_per_atom": -0.453, "energy_above_hull_meV_per_atom": 67, "cohesive_energy_eV_per_atom": 3.32, "band_gap_eV": 0.0, "states_at_fermi_level_per_eV_per_atom": 0.33, "unenhanced_sommerfeld_coefficient_mJ_per_K2_per_mol_of_atoms": 0.77, "density_g_per_cm3": 4.42, "volume_Å3_per_atom": 28.79, "magnetic_order": "none", "formation_energy_with_spin_orbit_eV_per_atom": -0.458, "band_gap_with_spin_orbit_eV": 0.0, "states_at_fermi_level_with_spin_orbit_per_eV_per_atom": 0.35, "dimensions_of_bonding": 3, "is_polar": false, "nearest_neighbours_Å": {"Ca–Rh": 2.99, "Ca–Au": 3.09}, "neighbours": {"Ca": "2 Rh at 2.99 Å, 2 Au at 3.09 Å and 6 Ca (1 at 3.35, 4 at 3.50 and 1 at 3.72 Å)", "Rh": "8 Ca at 2.99 Å [cube]", "Au": "8 Ca at 3.09 Å [cube]"}, "lowest_mixture_of_other_formulas": [{"formula": "Ca6RhAu2", "space_group": "P-62m", "share_of_atoms": 0.643, "formation_energy_eV_per_atom": -0.565, "structure_is_by_analogy": true}, {"formula": "Ca5Rh2Au", "space_group": "I4/mcm", "share_of_atoms": 0.191, "formation_energy_eV_per_atom": -0.49, "structure_is_by_analogy": true}, {"formula": "Ca5Rh2", "space_group": "C2/c", "share_of_atoms": 0.167, "formation_energy_eV_per_atom": -0.333, "structure_is_from": "Alexandria"}], "energy_above_that_mixture_meV_per_atom": 59}, "notes_on_the_results": {"notes": ["The crystal lies 67 meV per atom above another structure of this formula, one from Alexandria in space group C2/c. That structure has a formation energy of −0.520 eV per atom and 28.4 Å³ per atom, and is listed with 12 atoms in its primitive cell. On its own mesh of k-points, that structure's gap is zero in r²SCAN.", "No lower state came from starting with parallel spins."]}, "run_times": {"relaxation_and_ground_state": ["The learned potential PET-MAD, first guess at the structure, which DFT may not use (6 atoms): 10 s on 4 vCPUs (AMD EPYC).", "r²SCAN single point, 5 runs (6 atoms): from 7 s (245 k-points, light settings) to 29 s (64 k-points, spin-polarised) on 4 vCPUs (Intel Xeon), summing to 90 s.", "r²SCAN relaxation (6 atoms, 216 k-points, 4 steps): 19 s on 4 vCPUs (Intel Xeon).", "r²SCAN single point with band energies (6 atoms, 256 k-points, bands at 144 k-points): 20 s on 4 vCPUs (Intel Xeon).", "r²SCAN single point with density of states (6 atoms, 108 k-points, 864-point k-mesh for the density of states): 17 s on 4 vCPUs (Intel Xeon).", "r²SCAN+SOC single point with density of states (6 atoms, 108 k-points, 864-point k-mesh for the density of states): 23 s on 16 vCPUs (Intel Xeon).", "Together these used 17 vCPU-minutes."]}}